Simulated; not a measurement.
{"formula": "Bi3SbTe6", "space_group": "P2_1/m", "property": "Seebeck coefficient against doping and temperature", "of": {"carriers": "electrons"}, "method": {"name": "Boltzmann equation at a constant relaxation time, on r²SCAN's bands with spin–orbit coupling and without rVV10", "program": "The DFT code and BoltzTraP2 26.3.1", "known_error": "In our tests on 18 doped crystals with gaps under 1 eV in r²SCAN, it missed 76 measured coefficients by 24 μV/K in the median, and nine in ten by under 100."}, "notes": ["BoltzTraP2 interpolated the bands from 483 k-points that symmetry leaves distinct, and misses further points near the edges by about 2 meV.", "The undoped values hang on the gap, and the coefficient above all on the assumption that electrons and holes have the same relaxation time. At 300 K they hold only for a perfect crystal, since a real one's defects can outnumber so few carriers.", "Each mass is that of one parabolic band with as many electrons and the same conductivity or Seebeck coefficient. Those are of the electrons alone, and count the undoped crystal's own among them.", "The values without an axis are for grains of all orientations side by side. In so low a symmetry the axes are the conductivity's principal ones, which are found anew at each doping and temperature.", "While one sign of carrier conducts, the coefficient depends on how the relaxation time changes with energy, and not on its length. The second set of values has scattering in proportion to the density of states, which in doped crystals missed measurements by more, nearly always falling short, and sometimes had the wrong sign.", "The highest power factor is sought among the dopings of 10¹⁷ to 10²¹ per cm³ that give the coefficient the carriers' own sign, and leave the Fermi level within 0.5 eV of the gap.", "Doping only moves the Fermi level in the static crystal's bands, which is crude at 10²¹ per cm³. Phonon drag and polarons are left out, and whether the crystal can be so doped or so heated isn't calculated.", "The remaining notes are on the crystal's structure and ground state.", "The ground state's band edges weren't searched for again with spin–orbit coupling, so its gap with that may be too wide. The ground state's two gaps alone don't show whether spin–orbit coupling has inverted the bands.", "Without spin–orbit coupling, the gap in r²SCAN+rVV10 of a compound of Pb, Bi or Po can be far wider than the real one, as it is in PbTe and Bi₂Te₃.", "With spin–orbit coupling a gap in r²SCAN+rVV10 is usually too narrow, unless the bands are inverted, so it needn't be nearer the real one than the gap without."], "caution": "Some of these results are doubtful; see the notes after them.", "values": {"net_doping_per_cm3": [1e+18, 1e+19, 1e+20, 1e+21], "seebeck_coefficient_microvolt_per_K": {"300 K": [-507, -312, -127, -26], "600 K": [-172, -313, -180, -44], "900 K": [-109, -146, -198, -64]}, "seebeck_coefficient_with_scattering_by_density_of_states_microvolt_per_K": {"300 K": [-422, -234, -100, 2], "600 K": [-246, -304, -162, 9], "900 K": [-190, -205, -181, -6]}, "seebeck_coefficient_by_axis_microvolt_per_K": {"best conducting": {"300 K": [-512, -316, -132, -19], "600 K": [-266, -336, -180, -37], "900 K": [-158, -187, -200, -59]}, "second": {"300 K": [-486, -292, -104, -41], "600 K": [0, -242, -155, -57], "900 K": [17, -28, -168, -70]}, "third": {"300 K": [-533, -340, -152, -23], "600 K": [-100, -315, -220, -51], "900 K": [-112, -155, -230, -78]}}, "conductivity_over_relaxation_time_1e18_per_ohm_m_s": {"300 K": [0.06, 0.58, 4.7, 20], "600 K": [0.25, 0.48, 3.6, 19], "900 K": [1.1, 1.2, 3.2, 17]}, "conductivity_over_relaxation_time_by_axis_1e18_per_ohm_m_s": {"best conducting": {"300 K": [0.12, 1.2, 9.7, 36], "600 K": [0.44, 0.96, 7.5, 35], "900 K": [2.1, 2.3, 6.5, 33]}, "second": {"300 K": [0.045, 0.43, 3.2, 17], "600 K": [0.2, 0.31, 2.1, 14], "900 K": [0.84, 0.86, 1.8, 12]}, "third": {"300 K": [0.015, 0.15, 1.3, 6.8], "600 K": [0.094, 0.16, 1.3, 6.8], "900 K": [0.48, 0.51, 1.3, 6.9]}}, "undoped_seebeck_coefficient_microvolt_per_K": {"300 K": -161, "600 K": -128, "900 K": -104}, "undoped_seebeck_coefficient_with_scattering_by_density_of_states_microvolt_per_K": {"300 K": -266, "600 K": -218, "900 K": -187}, "undoped_seebeck_coefficient_by_axis_microvolt_per_K": {"best conducting": {"300 K": -426, "600 K": -234, "900 K": -154}, "second": {"300 K": 146, "600 K": 51, "900 K": 22}, "third": {"300 K": 101, "600 K": -50, "900 K": -107}}, "undoped_conductivity_over_relaxation_time_1e18_per_ohm_m_s": {"300 K": 0.0028, "600 K": 0.23, "900 K": 1.1}, "undoped_conductivity_over_relaxation_time_by_axis_1e18_per_ohm_m_s": {"best conducting": {"300 K": 0.0044, "600 K": 0.41, "900 K": 2.1}, "second": {"300 K": 0.0029, "600 K": 0.2, "900 K": 0.85}, "third": {"300 K": 0.001, "600 K": 0.092, "900 K": 0.47}}, "undoped_carriers_of_each_sign_per_cm3": {"300 K": 2.8e+16, "600 K": 3.8e+18, "900 K": 2.5e+19}, "fermi_level_above_the_conduction_band_bottom_eV": {"300 K": [-0.09, -0.03, 0.05, 0.3], "600 K": [-0.17, -0.12, 0.01, 0.28], "900 K": [-0.16, -0.14, -0.04, 0.26]}, "conductivity_mass_in_electron_masses": {"300 K": [0.47, 0.48, 0.6, 1.4], "600 K": [0.69, 0.7, 0.78, 1.5], "900 K": [0.9, 0.9, 0.96, 1.6]}, "seebeck_mass_in_electron_masses": {"300 K": [1.1, 1.1, 1.1, 0.86], "600 K": [0.94, 0.93, 0.87, 0.74], "900 K": [0.85, 0.84, 0.82, 0.73]}, "highest_power_factor_over_relaxation_time_1e10_W_per_m_K2_s": {"300 K": 8.6, "600 K": 12, "900 K": 14}, "doping_at_that_power_factor_per_cm3": {"300 K": 5e+19, "600 K": 9e+19, "900 K": 2e+20}, "seebeck_coefficient_at_that_power_factor_microvolt_per_K": {"300 K": -178, "600 K": -186, "900 K": -163}, "gap_of_these_bands_eV": 0.38}, "structure": {"cell": {"a": 13.019, "b": 4.34, "c": 13.323, "beta": 109.01}, "sites": [["Bi", "2e", 0.0502, 0.25, 0.3321], ["Bi", "2e", 0.424, 0.25, 0.8574], ["Bi", "2e", 0.6513, 0.25, 0.5651], ["Sb", "2e", 0.816, 0.25, 0.0295], ["Te", "2e", 0.0264, 0.25, 0.8834], ["Te", "2e", 0.2411, 0.25, 0.2613], ["Te", "2e", 0.388, 0.25, 0.0692], ["Te", "2e", 0.4337, 0.25, 0.6124], ["Te", "2e", 0.7548, 0.25, 0.2152], ["Te", "2e", 0.8688, 0.25, 0.5078]], "relaxed_in": "r²SCAN+rVV10", "starting_structure": "a calculated one from the Alexandria database"}, "ground_state": {"method": "r²SCAN+rVV10", "program": "dft", "energy_above_hull_meV_per_atom": 43, "magnetic_order": "none"}, "notes_on_the_results": {"notes": ["The undoped crystal's own electrons and holes change the coefficient by 10 μV/K or more up to 10¹⁹ per cm³ at 600 K and up to 10²⁰ at 900 K, and the second set's often at heavier doping and lower temperature too. Those values hang on the gap, and on giving electrons and holes the same relaxation time. r²SCAN usually makes a gap too narrow. HSE06 gives these bands a gap of 0.48 eV.", "The bands have a gap of 0.38 eV, against a gap of 0.76 eV without spin–orbit coupling.", "Within 0.3 eV of their bottom, the conduction bands have minima at a point near k = (0.5, 0.06, 0) (2 valleys), at the zone-boundary point k = (0.5, 0, −0.5) (one valley, 0.02 eV higher), at the zone-boundary point k = (0, 0, 0.5) (one valley, 0.20 eV higher) and at a point near k = (0.33, 0, 0.36) (2 valleys, 0.21 eV higher). Here k is in the reciprocal axes of the conventional cell. Valleys with a barrier of under 15 meV between them count as one."]}, "run_times": {"this_property": ["r²SCAN single point, 2 runs (20 atoms): 22 s (18 k-points) and 38 s (56 k-points) on 4 vCPUs (Intel Xeon).", "r²SCAN single point with band energies, 3 runs (20 atoms, 36 k-points): from 36 s (bands at 37 k-points) to 51 s (bands at 72 k-points) on 4 vCPUs, summing to 2.2 min.", "r²SCAN single point with band energies (20 atoms, 36 k-points, bands at 42 k-points): 3 s on one H100 GPU.", "r²SCAN+SOC single point with band energies, 4 runs (20 atoms, 36 k-points): from 5 s (bands at 20 k-points) to 8 s (bands at 103 k-points) on one H100 GPU, summing to 27 s.", "r²SCAN+SOC single point with band energies, 2 runs (20 atoms, 36 k-points): 2.2 min (bands at 91 k-points) and 3.6 min (bands at 103 k-points) on 16 vCPUs (AMD EPYC).", "BoltzTraP2, band interpolation and Boltzmann transport (20 atoms, 20 bands, 483 irreducible k-points): 9 s on 4 vCPUs (Intel Xeon).", "BoltzTraP2, band interpolation and search for valleys (20 atoms, 20 bands, 483 irreducible k-points): 8 s on 4 vCPUs (Intel Xeon).", "Together these used 1.8 vCPU-hours and 30 s of an H100."]}}